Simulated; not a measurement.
{"formula": "Zr4CoNiAs2", "space_group": "Pm", "property": "plasma frequency and Fermi velocity", "method": {"name": "r²SCAN", "program": "The DFT code and BoltzTraP2 26.3.1", "known_error": "In our tests on 28 metals, its plasma frequencies missed the measured ones by 13% in the median and were mostly too high, most of all in the magnets Fe and FeSn, at 1.7 and 2.6 times the measured."}, "notes": ["BoltzTraP2 interpolated the bands from 4348 irreducible k-points. The sums over the Fermi surface are at 300 K, without spin–orbit coupling. The plasma frequency is Drude's, unscreened. All electrons are taken to have one mean free path λ, which isn't calculated. Correlations that make electrons heavier are left out.", "These are the figures of the magnetic order that is given, and can change much with that order.", "The remaining notes are on the crystal's structure and ground state.", "r²SCAN puts the magnetic metals Cr, Fe and Co too low in energy beside many of their compounds, so one that has been made can seem unstable, most of all where that element is among its competing phases."], "caution": "The crystal's structure or ground state is in some doubt; see the notes after the results.", "values": {"plasma_frequency_eV": 2.15, "rms_fermi_velocity_1e5_m_per_s": 2.51, "resistivity_times_mean_free_path_1e-16_ohm_m2": 28.6, "lowest_plasma_frequency_eV": 1.85, "highest_plasma_frequency_eV": 2.59, "resistivity_times_mean_free_path_along_best_axis_1e-16_ohm_m2": 21.1, "resistivity_times_mean_free_path_along_worst_axis_1e-16_ohm_m2": 39.5}, "structure": {"cell": {"a": 5.34, "b": 3.706, "c": 7.596, "beta": 109.72}, "sites": [["Zr", "1a", 0, 0, 0], ["Zr", "1a", 0.472, 0, 0.485], ["Zr", "1b", 0.0706, 0.5, 0.6487], ["Zr", "1b", 0.5412, 0.5, 0.1261], ["Co", "1a", 0.3995, 0, 0.8635], ["Ni", "1b", 0.1343, 0.5, 0.2728], ["As", "1a", 0.9063, 0, 0.3561], ["As", "1b", 0.6361, 0.5, 0.7747]], "relaxed_in": "r²SCAN", "starting_structure": "a calculated one from the Open Quantum Materials Database"}, "ground_state": {"method": "r²SCAN", "program": "dft", "energy_above_hull_meV_per_atom": 7, "magnetic_order": "antiferromagnetic"}, "notes_on_the_results": {"notes": ["The plasma frequency is 2.59 eV at 2° from the normal to the bc plane, 1.95 along b and 1.85 at 2° from c, with a root mean square of 2.15. On their own k-mesh, these sums have 0.50 states per eV and atom at the Fermi level.", "The resistivity times λ is 21.1 × 10⁻¹⁶ Ω m² normal to the bc plane, 30.9 along b and 39.5 along c, with a harmonic mean of 28.6.", "The remaining notes are on the crystal's structure and ground state.", "Only some starts reach its moments, and DFT often gives such a metal moments that the real one lacks, so this one's may not be real."]}, "run_times": {"this_property": ["r²SCAN single point with band energies, 21 runs (16 atoms, 384 k-points, spin-polarised): from 95 s (bands at 88 k-points) to 4.3 min (bands at 483 k-points) on 16 vCPUs (AMD EPYC), summing to 67 min.", "BoltzTraP2, band interpolation and Boltzmann transport, 4 runs (16 atoms, 18 bands): from 6 s (226 irreducible k-points) to 12 s (1,581 irreducible k-points) on 4 vCPUs (Intel Xeon), summing to 33 s.", "BoltzTraP2, band interpolation and Boltzmann transport (16 atoms, 18 bands, 4,348 irreducible k-points): 50 s on 32 vCPUs (Intel Xeon).", "Together these used 18 vCPU-hours."]}}